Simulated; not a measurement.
{"material": "P6/mmm NbB₂(10-11) on P6/mmm YCo₅(11-21)", "family": "joints between two conductors", "design": {"substrate": "YCo5", "film": "NbB2", "fit": 1}, "method": "One abrupt interface between two stoichiometric slabs in vacuum, at 0 K, with the film strained to the substrate. Indices are on the axes of each space group's standard setting. Each crystal was relaxed beforehand in r²SCAN+rVV10 in VASP. The learned potential PET-MAD ranked its faces and endings, and with D3 chose the arrangement, and but for magnetic metals and some other magnets set the film's thinning and inner displacements and each slab's far face, which DFT holds as they are. r²SCAN+rVV10 in our DFT code (PAW, 480 eV, dipole correction) relaxed up to 6 Å on each side of the interface, and the same atoms of each slab alone, for up to three pairs of endings. The values are those of the pair with the highest work of separation less the cost of its two cuts, which is the potential's less what the bare slabs gain in DFT.", "check_against_measurements": {"summary": "The works were compared with published values for 30 pairs. The 6 pairs of solid elements, whose values rest on estimated surface energies, were 0.27 J/m² off (root mean square), but the 24 of a metal on a carbide, nitride or boride, mostly measured as liquid drops and then raised by 28% (the median by which the solid metals' calculated surface energies exceed their liquids' measured surface tensions), were 1.3 J/m² too high on average, and their differences hardly beat predicting none (1.15 against 1.26 J/m²). The work functions of 41 faces, nearly all of elements, were 0.31 eV off, and 0.11 eV too low on average. Works between other compounds, and the distance, are unchecked. About a fifth of the library was added after this comparison: most of its magnets, ordered alloys and semimetals, every crystal of over 24 atoms, and those with Pr, Nd or a noble gas.", "properties": {"work of separation": {"bar": "missed, with an error in a change of 1.18 J/m², against a bar of 0.45 and 1.44 for predicting no change", "least_change_taken_as_resolved": "1.45 J/m²"}, "contact potential": {"bar": "missed, with an error in a change of 0.41 eV, against a bar of 0.30 and 0.82 for predicting no change", "least_change_taken_as_resolved": "0.45 eV"}}}, "warnings": ["r²SCAN often makes a magnetic metal's moments too large, as it may YCo₅'s.", "Nothing tests how far the two crystals would react in time, or whether this interface could be grown. Other faces, endings or oxygen contents can give very different values."], "substrate": {"formula": "YCo5", "space_group": "P6/mmm", "lattice_lengths_A": [4.921, 4.921, 3.888], "face": "(11-21)", "cells_in_the_ending": 1, "outer_planes_before_relaxing": "Co, YCo₄ at 1.0 Å, Co at 2.1 Å", "on_the_relaxed_bare_face": "each element's outermost atom lies at a depth of 0.0 Å for Co and 0.9 Å for Y", "bare_work_function_eV": 4.09}, "film": {"formula": "NbB2", "space_group": "P6/mmm", "lattice_lengths_A": [3.098, 3.098, 3.32], "face": "(10-11)", "cells_in_the_ending": 1, "outer_planes_before_relaxing": "B, Nb at 0.3 Å, B at 0.7 Å, B at 2.1 Å", "on_the_relaxed_bare_face": "each element's outermost atom lies at a depth of 0.0 Å for B and 0.4 Å for Nb", "note": "The lattice lengths are the unstrained crystal's, and the bare levels the strained film's.", "bare_work_function_eV": 4.41}, "fit": "3 cells of NbB₂(10-11) on 1 of YCo₅(11-21), with [01-1-1] along [1-213], in 39.2 Å² and 90 atoms; the film is strained by −0.1% and −1.0% in the plane and +0.4% along its normal", "values": {"work_of_separation_J_per_m2": 3.76, "shortest_distance_across_A": 1.98, "contact_potential_eV": 0.32}, "standard_errors": {}, "definitions": {"work_of_separation_J_per_m2": "The energy to part the interface into two relaxed slabs, with the film still strained.", "shortest_distance_across_A": "The shortest distance between an atom of the substrate and one of the film.", "contact_potential_eV": "The film's work function less the substrate's, on the bare faces that join."}, "search": ["the learned potential PET-MAD, with D3's dispersion, relaxed 32 placings of 2 pairs of endings, and has a work of separation of 4.25 J/m² for this one", "YCo₅ ends, before relaxing and in one cell of its face, in Co, YCo₄ at 1.0 Å, Co at 2.1 Å", "NbB₂ ends, before relaxing and in one cell of its face, in B, Nb at 0.3 Å, B at 0.7 Å, B at 2.1 Å", "the potential has no spin, and was given Ni in place of Co", "in the search, magnetic YCo₅ kept its bulk's structure throughout"], "other_endings": ["in the same DFT with YCo₅ ending in YCo₄, Co at 1.0 Å, YCo₄ at 2.1 Å, which ranks 0.45 J/m² behind: contact potential +0.36 eV and work of separation 3.29 J/m², with a bare work function of 4.05 eV for YCo₅ and B–Co nearest across (its joined cell's furthest atom, of Co, moved 0.48 Å)"], "bonding": "shortest distance across 1.98 Å (B–Co, the film's atom first); contacts within 1.17 times their covalent radii and 0.7 Å of both atoms' shortest: B–Co 12.7 per nm² at 1.98–2.33 Å, B–Y 7.6 per nm² at 2.60–2.74 Å, Nb–Co 7.6 per nm² at 2.63–2.71 Å", "magnetism": ["bulk YCo₅ is ferromagnetic, with 0.5 µB on Y (opposed) and 1.7 to 1.8 µB on Co and 7.8 µB for each formula unit, which came lowest from 10 collinear starts in VASP's r²SCAN before it was relaxed, by 117 meV for each magnetic atom; longer and non-collinear orders weren't tried, and the real crystal's may differ", "in our DFT code's spheres, which differ from VASP's, its magnetic atoms nearest the interface have 1.3 to 1.9 µB on Co, against 1.9 to 2.0 µB on Co at the bare face; inside the slab they have 1.9 µB on Co", "with spins started as in the bulk, the joined cell has 48.4 µB, and its parts 48.7"], "moments_of_the_structures_atoms_bohr_magnetons": [-0.27, 1.9, 1.9, 1.95, 1.95, 1.82, -0.24, 1.85, 1.85, 1.9, 1.89, 1.86, -0.24, 1.84, 1.83, 1.86, 1.87, 1.86, -0.25, 1.82, 1.82, 1.87, 1.84, 1.86, -0.2, 1.83, 1.86, 1.86, 1.87, 1.93, -0.13, 1.86, 1.82, 1.89, 1.9, 1.28, -0.0, 0.0, -0.0, -0.0, -0.0, -0.0, -0.0, -0.0, 0.0, -0.0, 0.01, 0.0, -0.0, -0.02, -0.0, -0.0, 0.01, 0.01, -0.0, -0.0, -0.0, 0.0, -0.0, -0.0, -0.0, -0.0, 0.0, -0.0, -0.0, 0.0, 0.0, 0.0, -0.0, 0.0, -0.01, -0.0, -0.0, -0.0, -0.0, 0.0, -0.0, -0.0, -0.0, -0.0, 0.0, -0.0, 0.01, -0.0, -0.0, 0.0, 0.0, -0.0, -0.01, 0.01], "structure": {"cell_A": [[6.272, 0.0, 0.0], [-0.48, 6.253, 0.0], [0.0, 0.0, 38.4]], "symbols": "Y Co Co Co Co Co Y Co Co Co Co Co Y Co Co Co Co Co Y Co Co Co Co Co Y Co Co Co Co Co Y Co Co Co Co Co B Nb B B Nb B B Nb B B Nb B B Nb B B Nb B B Nb B B Nb B B Nb B B Nb B B Nb B B Nb B B Nb B B Nb B B Nb B B Nb B B Nb B B Nb B", "substrate_atoms": 36, "positions_from_the_learned_potential_A": [[0.48, 5.36, 7.41], [4.82, 3.28, 7.41], [2.89, 1.2, 7.41], [0.72, 2.24, 7.41], [3.62, 5.36, 7.41], [2.65, 3.35, 8.45], [4.82, 1.34, 9.49], [2.41, 5.51, 9.49], [0.48, 3.43, 9.49], [4.58, 4.47, 9.49], [1.68, 1.34, 9.49], [0.24, 5.59, 10.53], [2.41, 3.58, 11.57], [0.48, 1.49, 11.57], [4.34, 5.66, 11.57], [2.65, 0.45, 11.57], [5.55, 3.58, 11.57], [4.58, 1.57, 12.61], [0.0, 5.81, 13.65], [4.34, 3.72, 13.65], [2.41, 1.64, 13.65], [0.24, 2.68, 13.65], [3.14, 5.81, 13.65], [2.17, 3.8, 14.69], [4.34, 1.79, 15.73], [1.93, 5.96, 15.73], [-0.0, 3.87, 15.73], [4.1, 4.92, 15.73], [1.21, 1.79, 15.73], [-0.24, 6.03, 16.77], [1.93, 4.02, 17.81], [0.0, 1.94, 17.81], [3.86, 6.11, 17.81], [2.17, 0.89, 17.81], [5.07, 4.02, 17.81], [4.1, 2.01, 18.85], [2.89, 2.92, 30.99], [5.23, 3.18, 30.59], [3.59, 1.41, 30.58], [2.84, 0.6, 28.94], [2.96, 2.99, 28.59], [1.32, 1.22, 28.25], [4.57, 2.48, 26.86], [2.94, 0.71, 26.5], [3.08, 3.12, 26.16], [2.32, 2.3, 24.76], [4.71, 2.62, 24.42], [3.07, 0.85, 24.06], [4.08, 4.21, 22.67], [2.45, 2.44, 22.34], [4.84, 2.76, 22.01], [4.04, 1.89, 20.73], [4.19, 4.31, 20.28], [2.53, 2.53, 19.94], [5.14, 0.83, 30.99], [1.21, 1.1, 30.59], [5.36, 5.58, 30.58], [4.61, 4.77, 28.94], [5.21, 0.9, 28.59], [3.09, 5.39, 28.25], [0.55, 0.39, 26.86], [4.71, 4.88, 26.5], [5.33, 1.04, 26.16], [4.57, 0.21, 24.76], [0.69, 0.54, 24.41], [4.84, 5.02, 24.07], [0.07, 2.12, 22.67], [4.7, 0.35, 22.33], [0.81, 0.66, 21.95], [-0.43, 6.09, 20.49], [0.15, 2.25, 20.26], [4.83, 0.44, 19.84], [0.64, 5.0, 30.99], [2.98, 5.27, 30.59], [1.34, 3.49, 30.58], [0.59, 2.69, 28.94], [0.71, 5.07, 28.59], [5.34, 3.31, 28.25], [2.32, 4.56, 26.86], [0.69, 2.8, 26.5], [0.83, 5.2, 26.16], [0.07, 4.38, 24.76], [2.46, 4.71, 24.41], [0.82, 2.94, 24.07], [2.31, 0.03, 22.65], [0.2, 4.53, 22.32], [2.58, 4.84, 21.96], [1.8, 4.01, 20.48], [2.43, 0.14, 20.25], [0.29, 4.65, 19.89]], "relaxed_positions_A": [[0.48, 5.36, 7.41], [4.82, 3.28, 7.41], [2.89, 1.2, 7.41], [0.72, 2.24, 7.41], [3.62, 5.36, 7.41], [2.65, 3.35, 8.45], [4.82, 1.34, 9.49], [2.41, 5.51, 9.49], [0.48, 3.43, 9.49], [4.58, 4.47, 9.49], [1.68, 1.34, 9.49], [0.24, 5.59, 10.53], [2.41, 3.58, 11.57], [0.48, 1.49, 11.57], [4.34, 5.66, 11.57], [2.65, 0.45, 11.57], [5.55, 3.58, 11.57], [4.58, 1.57, 12.61], [0.0, 5.81, 13.68], [4.32, 3.73, 13.65], [2.43, 1.68, 13.63], [0.24, 2.69, 13.64], [3.13, 5.81, 13.66], [2.19, 3.84, 14.7], [4.31, 1.78, 15.72], [1.97, 5.99, 15.81], [-0.02, 3.82, 15.75], [4.11, 4.91, 15.8], [1.21, 1.81, 15.69], [-0.23, 5.97, 16.76], [2.01, 3.99, 17.84], [-0.09, 1.82, 17.62], [3.92, 6.05, 17.92], [2.13, 1.02, 17.81], [5.3, 4.02, 17.97], [4.08, 2.02, 18.69], [2.91, 2.94, 31.01], [5.25, 3.21, 30.62], [3.61, 1.44, 30.6], [2.86, 0.63, 28.97], [2.98, 3.02, 28.61], [1.34, 1.25, 28.28], [4.6, 2.51, 26.88], [2.96, 0.74, 26.53], [3.1, 3.15, 26.18], [2.34, 2.33, 24.79], [4.72, 2.63, 24.45], [3.08, 0.87, 24.08], [4.08, 4.21, 22.69], [2.44, 2.43, 22.35], [4.83, 2.75, 22.0], [4.03, 1.9, 20.66], [4.17, 4.31, 20.32], [2.52, 2.5, 19.91], [5.16, 0.86, 31.01], [1.23, 1.12, 30.62], [5.38, 5.61, 30.6], [4.63, 4.8, 28.97], [5.23, 0.93, 28.61], [3.11, 5.42, 28.28], [0.57, 0.42, 26.88], [4.73, 4.91, 26.53], [5.35, 1.06, 26.18], [4.59, 0.24, 24.79], [0.69, 0.55, 24.45], [4.85, 5.03, 24.09], [0.06, 2.12, 22.68], [4.68, 0.35, 22.36], [0.79, 0.66, 21.98], [-0.44, 6.09, 20.5], [0.14, 2.23, 20.29], [4.81, 0.47, 19.89], [0.66, 5.03, 31.01], [3.0, 5.29, 30.62], [1.36, 3.52, 30.6], [0.61, 2.71, 28.97], [0.73, 5.1, 28.61], [5.36, 3.33, 28.28], [2.35, 4.59, 26.88], [0.71, 2.83, 26.53], [0.85, 5.23, 26.18], [0.09, 4.41, 24.79], [2.46, 4.72, 24.45], [0.83, 2.95, 24.08], [2.3, 0.03, 22.68], [0.19, 4.51, 22.34], [2.56, 4.82, 21.98], [1.78, 3.99, 20.48], [2.4, 0.12, 20.3], [0.26, 4.64, 19.84]], "largest_force_eV_per_A": 0.052}, "run_times": ["structure search with the learned potential PET-MAD and D3 (90 atoms): 117 s on 16 vCPUs (Intel Xeon).", "r²SCAN+rVV10 relaxation of a slab in our DFT code, 5 runs (36 to 90 atoms): 106 to 3,808 s each on 16 vCPUs (AMD EPYC, Intel Xeon).", "r²SCAN+rVV10 single point of a slab in our DFT code, 2 runs (90 atoms): 312 to 364 s each on 60 vCPUs (AMD EPYC, Intel Xeon).", "r²SCAN+rVV10 single point of a slab in our DFT code, 3 runs (36 to 54 atoms): 31 to 246 s each on 16 vCPUs (AMD EPYC)."]}